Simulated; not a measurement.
{"formula": "RbLaPo2", "space_group": "R-3m", "property": "relaxed structure and formation energy", "method": {"name": "r²SCAN+rVV10", "program": "our DFT code", "known_error": "On compounds with a large volume per atom in our tests, it missed measured formation enthalpies by 0.06 eV per atom and volumes by 1.7% on average."}, "notes": ["A learned potential took the relaxation's first steps, and DFT finished it. No distortion of lower symmetry was looked for, except any that an order of spins or orbitals brings, so the crystal may be unstable against one.", "The values with spin–orbit coupling rest on a further run, with no atom moved. All the others leave it out. In our tests on six compounds, our DFT code and VASP differed by 0.01 eV per atom on average in the coupling's effect on the formation energy.", "The hull is built from a list of measured and predicted phases of these elements, in the same method. Most of those were relaxed by a learned potential and then loosely by DFT, which in a few left the potential's cell as it was.", "Without spin–orbit coupling, which lowers free atoms of Tl, Pb, Bi and Po, the cohesive energy is too high.", "The density takes Po's mass number as 209.", "Nearly all the compounds of Po from which the hull is built are copies of like elements' compounds, so a missing competing phase is likelier than usual.", "Polonium has no stable isotope, so this crystal is radioactive.", "Without spin–orbit coupling, the gap in r²SCAN+rVV10 of a compound of Pb, Bi or Po can be far wider than the real one, as it is in PbTe and Bi₂Te₃.", "With spin–orbit coupling a gap in r²SCAN+rVV10 is usually too narrow, so it needn't be nearer the real one than the gap without."], "caution": "Some of these results are doubtful; see the notes after them.", "values": {"formation_energy_eV_per_atom": -1.486, "energy_above_hull_meV_per_atom": 0, "cohesive_energy_eV_per_atom": 3.97, "band_gap_eV": 1.71, "gap_is_direct": false, "least_direct_gap_eV": 2.24, "density_g_per_cm3": 6.22, "volume_Å3_per_atom": 42.84, "magnetic_order": "none", "formation_energy_with_spin_orbit_eV_per_atom": -1.39, "band_gap_with_spin_orbit_eV": 1.03, "least_direct_gap_with_spin_orbit_eV": 1.66, "dimensions_of_bonding": 3, "is_polar": false, "nearest_neighbours_Å": {"La–Po": 3.32, "Rb–Po": 3.71}, "neighbours": {"Rb": "6 Po at 3.71 Å [octahedron, angles 81 to 99°]", "La": "6 Po at 3.32 Å [octahedron]", "Po": "3 La at 3.32 Å and 3 Rb at 3.71 Å"}, "lowest_mixture_of_other_formulas": [{"formula": "La2Po3", "space_group": "Pnma", "share_of_atoms": 0.625, "formation_energy_eV_per_atom": -1.559, "structure_is_by_analogy": true}, {"formula": "Rb2Po", "space_group": "Pnma", "share_of_atoms": 0.375, "formation_energy_eV_per_atom": -1.068, "structure_is_by_analogy": true}], "energy_above_that_mixture_meV_per_atom": -111}, "structure": {"cell": {"a": 4.798, "c": 25.787}, "sites": [["Rb", "3a", 0, 0, 0], ["La", "3b", 0, 0, 0.5], ["Po", "6c", 0, 0, 0.2375]], "relaxed_in": "r²SCAN+rVV10", "before_relaxation": {"source": "a guess, made by putting other elements into another crystal's structure, with its cell estimated from like compounds, by learned potentials and a fit to DFT's volumes", "space_group": "R-3m", "cell": {"a": 4.782, "c": 25.945}, "sites": [["Rb", "3a", 0, 0, 0], ["La", "3b", 0, 0, 0.5], ["Po", "6c", 0, 0, 0.2373]]}}, "notes_on_the_results": {"notes": ["The formation energy is relative to bcc Rb, double hcp La and simple cubic Po.", "Another structure of this formula, one built by analogy with a form of RbYTe₂, in space group P6_3/mmc, lies 5 meV per atom above the crystal, which counts as a tie, and has nearly the same volume.", "The relaxed crystal is itself among the listed phases, one built by analogy with a form of RbCeTe₂.", "No moments survive from a start with parallel spins.", "The band gap is indirect, from Γ to the zone-boundary point k = (0, 0.5, 1). The least direct gap lies at the zone-boundary point k = (0, 0.5, 1). Here k is in the reciprocal axes of the conventional cell."]}, "run_times": {"relaxation_and_ground_state": ["The learned potential PET-MAD, first guess at the structure, which DFT may not use (4 atoms): 13 s on 4 vCPUs (AMD EPYC).", "Our DFT code, r²SCAN+rVV10 single point, 2 runs (4 atoms): 11 s (32 k-points) and 27 s (50 k-points, spin-polarised) on 4 vCPUs (Intel Xeon).", "Our DFT code, r²SCAN+rVV10 relaxation, 2 runs (4 atoms): 66 s (256 k-points, 6 steps) and 1.8 min (50 k-points, 13 steps) on 4 vCPUs (Intel Xeon).", "Our DFT code, r²SCAN+rVV10 single point with band energies, 2 runs (4 atoms, 50 k-points): 14 s (bands at 13 k-points) and 19 s (bands at 48 k-points) on 4 vCPUs (Intel Xeon).", "Our DFT code, r²SCAN+rVV10+SOC single point with band energies (4 atoms, 32 k-points, bands at 9 k-points): 44 s on 4 vCPUs (Intel Xeon).", "Our DFT code, r²SCAN+rVV10+SOC single point with band energies (4 atoms, 32 k-points, with a search for the band edges over many further k-points): 56 s on 16 vCPUs (Intel Xeon).", "Together these used 35 vCPU-minutes."]}}